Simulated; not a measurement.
{"formula": "NaMoH2F8", "space_group": "Cccm", "property": "orbital make-up of the electronic states", "method": {"name": "r²SCAN+U (U = 2.7 eV on Mo), with Löwdin's projections of the states", "program": "our DFT code", "known_error": "In our tests on eleven compounds of Cr to Ni, VASP's U, which acts on other orbitals than our DFT code's, gave the d states 1 to 9 points more of the valence edge, in one made the lowest empty state another band's, and moved the d states' centre up by up to 0.4 eV and the anion's p down by up to 0.6 in the five where those were compared, while another choice of orbitals often changes a share by 10 to 60% of itself."}, "notes": ["Our DFT code projects the states on free atoms' orbitals, made orthogonal by Löwdin's method, and our own script averages over energy, so counts and shares are approximate.", "A shell's centre is the mean energy of the middle 80% of its filled states, over all its element's atoms, and its marks are the means around their 10% and 90% points. Its count includes its share of the bonds, so a formally empty shell has one too.", "What a shell has below the lowest energy that is counted, as in the 2s bands of N, O and F, is left out, so its count can be short.", "Energies are from the valence-band top, and states are counted down to −12 eV. A shell may have gaps between its marks, so its centre is a mean and needn't be a level. Weight in a distant band can pull a mark far out, and the centre too.", "The U lowers the filled states of the shell that it acts on and raises the empty ones, so these figures depend on its size.", "The shares of the highest filled and the lowest empty state are means over any states that are degenerate with them. Those within 0.3 eV can differ, since a flatter band nearby can outweigh that state.", "The rest of the states lies in shells that aren't named, such as most elements' outer s, or in no orbital, as between the atoms. Most metals' empty p shells aren't projected on, so their neighbours' counts and shares take in part of that weight.", "The remaining notes are on the crystal's structure and ground state.", "The gap in r²SCAN+U may be too narrow, but a U on Mo or W can also open a gap in a crystal that is really a metal.", "r²SCAN+U can choose the wrong magnetic order, or give one to a crystal that really has none.", "A U can give moments to a compound with one d electron that really has none, as it does the metal SrVO₃, and VO₂, whose ions really pair."], "caution": "The crystal's structure or ground state is in some doubt; see the notes after the results.", "structure": {"cell": {"a": 6.306, "b": 12.467, "c": 7.968}, "sites": [["Na", "4a", 0, 0, 0.25], ["Mo", "4e", 0.25, 0.25, 0], ["H", "8l", 0.2157, 0.6189, 0], ["F", "8l", 0.045, 0.7117, 0], ["F", "8l", 0.1872, 0.9397, 0], ["F", "16m", 0.2064, 0.1487, 0.1704]], "relaxed_in": "r²SCAN+U (U = 2.7 eV on Mo)", "starting_structure": "a calculated one from the Open Quantum Materials Database"}, "values": {"filled_shells": {"Mo 4d": {"electrons_per_atom": 3.1, "centre_eV": -5.35, "lower_mark_eV": -6.8, "upper_mark_eV": -0.2}, "H 1s": {"electrons_per_atom": 0.2, "centre_eV": -7.57, "lower_mark_eV": -7.9, "upper_mark_eV": -6.8}, "F 2p": {"electrons_per_atom": 5.5, "centre_eV": -4.2, "lower_mark_eV": -6.7, "upper_mark_eV": -3.1}}, "shares_within_0.3_eV_of_the_valence_band_top_percent": {"Mo 4d": 52, "F 2p": 44, "the rest": 3}, "shares_within_0.3_eV_of_the_conduction_band_bottom_percent": {"Mo 4d": 67, "F 2p": 28, "the rest": 5}, "shares_of_the_highest_filled_state_percent": {"Mo 4d": 52, "F 2p": 44, "H 1s": 1, "the rest": 3}, "shares_of_the_lowest_empty_state_percent": {"Mo 4d": 68, "F 2p": 27, "the rest": 5}}, "ground_state": {"method": "r²SCAN+U", "program": "our DFT code", "energy_above_hull_meV_per_atom": 0, "magnetic_order": "antiferromagnetic", "kind_of_order_is_decided_in_this_method": false}, "notes_on_the_results": {"notes": ["The remaining notes are on the crystal's structure and ground state.", "The magnetic order is undecided, since the lowest states are too close to rank with confidence.", "The gap depends on the order: in r²SCAN+U and on the same k-points, another state, with a net moment of 1.0 μB per formula unit, has a gap that is 0.08 eV narrower.", "The electrons with a U may settle in several states, and this is the lowest that a search found in this cell."]}, "run_times": {"this_property": ["Our DFT code, r²SCAN+U single point with density of states (24 atoms, 100 k-points, 700-point k-mesh for the density of states, spin-polarised): 1.8 min on 16 vCPUs (AMD EPYC)."]}}